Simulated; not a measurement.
{"formula": "Y2SiO5", "space_group": "C2/c", "property": "lattice thermal conductivity", "of": {"temperature_K": 300}, "method": {"name": "the phonons' Boltzmann equation with three-phonon, four-phonon and isotope scattering, and wave-like tunnelling between branches, on forces from r²SCAN", "program": "The DFT code, phono3py 4.13 and FourPhonon 1.3, with our own scripts for the force constants", "known_error": "In our test of r²SCAN near 300 K on 44 crystals that are bonded in three dimensions, it lay typically 13% above single crystals' measured values and 50% above polycrystals', and one in ten was off by a factor of 2."}, "notes": ["The conductivity is a mean over directions, for the perfect lattice as it is at 0 K, whether or not that survives to this temperature.", "The force constants were fitted to the forces in 70 randomly displaced supercells, with Born charges found by perturbation theory with r²SCAN.", "The strongest bonds set the cubic forces' share, which says little of a loosely held atom.", "The carriers' medians are weighted by the heat that each mode carries, and that of the free path needn't be the product of the other two. These medians follow whichever modes still carry the heat, so more scattering can raise them.", "Branches are counted from the lowest at each wavevector.", "The phonons' mesh has 210 wavevectors, and a listed mode's share of the heat is that of all its equivalent wavevectors together. The modes nearest Γ also stand for the longer waves that the mesh misses, so their shares, and those of the lowest frequencies, depend on the mesh.", "Tunnelling between branches is in the conductivity, and is left out of the shares of the heat and of the medians. Tunnelling isn't calculated again for any figure in grains, with one isotope or without four-phonon scattering.", "The grains' walls are taken to scatter every phonon.", "Wavevectors q are in the reciprocal axes of the conventional cell.", "The remaining notes are on the crystal's structure and ground state.", "The gap in r²SCAN is typically 20 to 30% too narrow, by our tests."], "structure": {"cell": {"a": 14.431, "b": 6.739, "c": 10.426, "beta": 122.2}, "sites": [["Y", "8f", 0.0367, 0.2446, 0.4653], ["Y", "8f", 0.1416, 0.1234, 0.8352], ["Si", "8f", 0.1814, 0.4094, 0.3075], ["O", "8f", 0.0178, 0.0954, 0.8974], ["O", "8f", 0.0898, 0.4978, 0.1415], ["O", "8f", 0.1191, 0.2133, 0.3206], ["O", "8f", 0.2036, 0.1466, 0.6751], ["O", "8f", 0.2005, 0.4319, 0.9371]], "relaxed_in": "r²SCAN", "starting_structure": "a measured one from the Crystallography Open Database"}, "values": {"conductivity_W_per_m_K": 3.7, "conductivity_by_axis_W_per_m_K": {"a": 3.7, "b": 3.9, "c": 3.6}, "isotopically_pure_conductivity_W_per_m_K": 3.7, "conductivity_in_100_nm_grains_W_per_m_K": 2.7, "lattice_thermal_diffusivity_mm2_per_s": 1.7, "isochoric_heat_capacity_MJ_per_m3_K": 2.23, "heat_carriers": {"median_free_path_nm": 27, "median_speed_km_per_s": 3.1, "median_lifetime_ps": 7.6, "percent_of_heat_capacity_that_carries_half_the_heat": 0.64}, "frequency_below_which_heat_is_carried_cm-1": {"50%": 58, "90%": 172}, "percent_of_heat_by_frequency_cm-1": {"0 to 50": 41, "50 to 100": 36, "100 to 150": 10, "150 to 200": 5, "200 to 250": 2, "250 to 300": 1, "over 300": 4}, "percent_of_heat_by_branch": {"1": 29, "2": 30, "3": 11, "4": 4, "5": 3, "6": 2, "7 to 96": 21}, "modes_that_carry_the_most_heat": [{"branch": 2, "at": "q = (1/3, 0, −1/5)", "equivalent_wavevectors": 2, "frequency_cm-1": 29, "speed_km_per_s": 3.6, "lifetime_ps": 64, "percent_of_heat": 4.5}, {"branch": 2, "at": "q = (0, 0, 1/5)", "equivalent_wavevectors": 2, "frequency_cm-1": 30, "speed_km_per_s": 4.5, "lifetime_ps": 40, "percent_of_heat": 4.0}, {"branch": 1, "at": "q = (0, 1/7, 1/5)", "equivalent_wavevectors": 4, "frequency_cm-1": 37, "speed_km_per_s": 4.0, "lifetime_ps": 27, "percent_of_heat": 3.7}, {"branch": 2, "at": "q = (0, 1/7, 0)", "equivalent_wavevectors": 2, "frequency_cm-1": 28, "speed_km_per_s": 3.8, "lifetime_ps": 44, "percent_of_heat": 3.1}, {"branch": 1, "at": "q = (1/3, 0, 0)", "equivalent_wavevectors": 2, "frequency_cm-1": 34, "speed_km_per_s": 3.6, "lifetime_ps": 44, "percent_of_heat": 3.1}, {"branch": 1, "at": "q = (1/3, 1/7, −1/5)", "equivalent_wavevectors": 4, "frequency_cm-1": 38, "speed_km_per_s": 3.5, "lifetime_ps": 21, "percent_of_heat": 2.3}, {"branch": 1, "at": "q = (0, 1/7, 0)", "equivalent_wavevectors": 2, "frequency_cm-1": 21, "speed_km_per_s": 2.9, "lifetime_ps": 55, "percent_of_heat": 2.2}, {"branch": 2, "at": "q = (1/3, 1/7, −1/5)", "equivalent_wavevectors": 4, "frequency_cm-1": 42, "speed_km_per_s": 3.6, "lifetime_ps": 18, "percent_of_heat": 2.2}], "heat_capacity_weighted_anharmonic_linewidth_percent_of_frequency": 1.8, "cubic_forces_at_classical_thermal_displacements_percent_of_harmonic": 14, "four_phonon_percent_of_heat_carrying_phonons_scattering": 8, "tunnelling_percent_of_conductivity": 13}, "measured": ["Measured: thermal conductivity 3.5 W/(m K) (polycrystal, 295 K, approximate measured value quoted from Tian 2016).", "Measured: thermal conductivity 4.4 W/(m K) (295 K).", "Measured: thermal conductivity 1.95 W/(m K) (polycrystal, 295 K, hot disk).", "Measured: thermal conductivity 4.4 W/(m K) (monoclinic C, single crystal).", "Measured: thermal conductivity 4.4 W/(m K) (monoclinic C2/c, single crystal, 303 K, undoped)."], "ground_state": {"method": "r²SCAN", "program": "dft", "energy_above_hull_meV_per_atom": 0, "magnetic_order": "none"}, "notes_on_the_results": {"notes": ["The conductivity would be 8% higher without four-phonon scattering, and unchanged in the relaxation-time approximation.", "Our own correction for the longest sound waves, which phono3py's mesh samples poorly, gives 15% of the conductivity.", "A separate calculation of its harmonic spectrum, by frozen waves, found no imaginary mode at its own wavevectors."]}, "run_times": {"this_property": ["Drawing of randomly displaced supercells: 4 s on 4 vCPUs (AMD EPYC).", "r²SCAN single point, 60 runs: from 17 s (96 atoms, 2 k-points) to 6.5 min (160 atoms, 4 k-points) on 4 vCPUs, summing to 52 min.", "r²SCAN single point, 7 runs (160 atoms): from 12 s (2 k-points) to 36 s (4 k-points) on 16 vCPUs (AMD EPYC), summing to 3.0 min.", "r²SCAN single point, 7 runs (4 k-points): from 3 s (128 atoms) to 3 s (160 atoms) on one H100 GPU, summing to 21 s.", "r²SCAN DFPT permittivity and Born charges with their ground state (32 atoms, 30 k-points, 30-point k-mesh for the density and further k-points of its own for the field's response): 14 s on 16 vCPUs (AMD EPYC).", "phono3py and FourPhonon, phonon Boltzmann transport with three-phonon scattering and randomly sampled four-phonon processes, after a fit of force constants to given forces (32 atoms, 210 three-phonon q-points): 13 min on 16 vCPUs (AMD EPYC).", "Together these used 7.9 vCPU-hours and 21 s of an H100."]}}